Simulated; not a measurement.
{"formula": "KClO4", "space_group": "Pnma", "property": "elastic stiffness", "method": {"name": "r²SCAN, from the stresses under strains of about 1% with the atoms relaxed, at 0 K", "program": "dft", "known_error": "In our tests of r²SCAN on semiconductors and insulators without moments, the bulk modulus was typically 6% from the measured one (167 crystals), and the shear modulus 4%, mostly too high (57)."}, "notes": ["The constants are the independent ones, in Voigt's notation, with x along a and y in the plane of a and b.", "The first three moduli are a polycrystal's, as Hill's means of Reuss's and Voigt's bounds, and they give the sound speeds and the Debye temperature. The hydrostatic bulk modulus is a single crystal's, in the limit of zero pressure. The minimum conductivity is Cahill's estimate of what vibrations alone would carry in the same solid fully disordered, at high temperature, and isn't the crystal's.", "An elastically stable crystal can still have unstable vibrations.", "The remaining notes are on the crystal's structure and ground state.", "The gap in r²SCAN is typically 20 to 30% too narrow, by our tests."], "caution": "The crystal's structure or ground state is in some doubt; see the notes after the results.", "structure": {"cell": {"a": 8.788, "b": 5.636, "c": 7.238}, "sites": [["K", "4c", 0.1807, 0.25, 0.1593], ["Cl", "4c", 0.0701, 0.25, 0.6874], ["O", "4c", 0.1951, 0.25, 0.5571], ["O", "4c", 0.4264, 0.25, 0.9084], ["O", "8d", 0.0809, 0.0406, 0.8041]], "relaxed_in": "r²SCAN", "starting_structure": "a measured one from the Crystallography Open Database"}, "values": {"bulk_modulus_GPa": 21.6, "shear_modulus_GPa": 9.7, "young_modulus_GPa": 25.3, "poisson_ratio": 0.3, "elastically_stable": true, "elastic_constants_GPa": {"C11": 33.3, "C12": 20.3, "C13": 11.4, "C22": 32.5, "C23": 11.5, "C33": 42.0, "C44": 6.2, "C55": 12.2, "C66": 11.8}, "density_g_per_cm3": 2.57, "hydrostatic_bulk_modulus_GPa": 21.6, "bulk_modulus_bounds_GPa": [21.6, 21.6], "shear_modulus_bounds_GPa": [9.1, 10.3], "universal_anisotropy_index": 0.71, "bulk_over_shear_modulus": 2.22, "young_moduli_along_x_y_z_GPa": [20.2, 19.6, 37.1], "linear_compressibilities_along_x_y_z_per_TPa": [15.1, 15.9, 15.4], "longitudinal_sound_speed_km_per_s": 3.67, "transverse_sound_speed_km_per_s": 1.94, "mean_sound_speed_km_per_s": 2.17, "debye_temperature_K": 263, "minimum_lattice_thermal_conductivity_W_per_m_K": 0.69}, "measured": ["The measured elastic constants include C₁₁ = 28.4 GPa, C₁₂ = 17.9 GPa, C₁₃ = 10 GPa, C₃₃ = 37.2 GPa, C₄₄ = 6.2 GPa and C₆₆ = 11.4 GPa, by ultrasound (quoted by Korabel'nikov et al., Fizika Tverdogo Tela, 2016). In this crystal's measurements the axes have been renamed where needed, so that they should be the calculated cell's. The papers may name them otherwise.", "Crystals usually soften as they warm, so a modulus that is measured at room temperature tends to lie below the true one at 0 K.", "Measured: bulk modulus 19.3 GPa.", "Measured: density 2.5298 g/cm³ (orthorhombic, 298 K).", "Measured: density 2.52 g/cm³ (orthorhombic)."], "ground_state": {"method": "r²SCAN", "program": "dft", "energy_above_hull_meV_per_atom": 28, "magnetic_order": "none"}, "notes_on_the_results": {"notes": ["The remaining notes are on the crystal's structure and ground state.", "Only estimates put some other structures of this formula higher, so one may still be lower. They rest partly on a stored DFT result in the DFT code's r²SCAN+rVV10, shifted by a fit to the scale of the DFT code's r²SCAN, and partly on structures that a learned potential relaxed, and DFT didn't."]}, "run_times": {"this_property": ["r²SCAN relaxation in a fixed cell for the elastic constants, 5 runs (24 atoms, 60 k-points, 5 steps): 11 to 18 s each on 16 vCPUs (AMD EPYC), summing to 72 s.", "r²SCAN relaxation in a fixed cell for the elastic constants, 2 runs (24 atoms, 60 k-points): 19 s (2 steps) and 39 s (6 steps) on 4 vCPUs.", "Together these used 23 vCPU-minutes."]}}